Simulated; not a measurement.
{"formula": "Y4Mg3", "space_group": "P6/mmm", "property": "orbital make-up of the electronic states", "method": {"name": "r²SCAN, with Löwdin's projections of the states", "program": "our DFT code", "known_error": "In our tests on 61 crystals, our DFT code and VASP agreed within 0.05 eV on a centre and 1 point on a share nine times in ten, but another choice of orbitals often changes a share by 10 to 60% of itself, and typically moves a centre by 0.1 eV, or by 0.3 for an early metal's d and 0.7 for a metal's p."}, "notes": ["Our DFT code projects the states on free atoms' orbitals, made orthogonal by Löwdin's method, and our own script averages over energy, so counts and shares are approximate.", "A shell's centre is the mean energy of the middle 80% of its filled states, over all its element's atoms, and its marks are the means around their 10% and 90% points. Its count includes its share of the bonds, so a formally empty shell has one too.", "Energies are from the Fermi level, and states are counted down to −17 eV. A shell may have gaps between its marks, so its centre is a mean and needn't be a level. Weight in a distant band can pull a mark far out, and the centre too.", "Densities of states are of both spins, and are converged to about 5%, except beside narrow peaks and in dips. Those at the Fermi level are averaged over about 0.1 eV, so beside a steep edge they take in its tail.", "The rest of the states lies in shells that aren't named, such as most elements' outer s, or in no orbital, as between the atoms. Most metals' empty p shells aren't projected on, so their neighbours' counts and shares take in part of that weight.", "The d shell of Y is wide enough to take in part of the neighbours' states, so its weight in the filled states and at the Fermi level can be too high."], "caution": "The crystal's structure or ground state is in some doubt; see the notes after the results.", "values": {"filled_shells": {"Y 4d": {"electrons_per_atom": 2.2, "centre_eV": -0.88, "lower_mark_eV": -2.5, "upper_mark_eV": -0.1}}, "states_at_the_fermi_level_per_eV_per_atom": 1.54, "mean_states_per_eV_per_atom_in_ranges_from_the_fermi_level": {"−1.5 to 0 eV": 0.91, "−0.3 to 0 eV": 1.57, "0 to 0.3 eV": 1.39, "0 to 1.5 eV": 0.96}, "shares_at_the_fermi_level_percent": {"Y 4d": 77, "the rest": 23}, "states_at_the_fermi_level_per_eV_per_atom_of_its_element": {"Y 4d": 2.07}}, "structure": {"cell": {"a": 6.068, "c": 6.358}, "sites": [["Y", "2c", "1/3", "2/3", 0], ["Y", "2e", 0, 0, 0.2469], ["Mg", "3g", 0.5, 0, 0.5]], "relaxed_in": "r²SCAN", "starting_structure": "a calculated one from the Alexandria database"}, "ground_state": {"method": "r²SCAN", "program": "our DFT code", "energy_above_hull_meV_per_atom": 100, "magnetic_order": "none"}, "notes_on_the_results": {"notes": ["Within 1.5 eV of the Fermi level the density of states, per eV and atom and averaged over about 0.1 eV, is highest (1.57) at −0.20 eV. It stays above half of that from −0.53 to +0.68 eV. Within 1.5 eV of the Fermi level it is lowest (0.42) at −0.85 eV.", "The remaining notes are on the crystal's structure and ground state.", "Another structure of this formula, one from Alexandria in space group I4/mmm, lies 52 meV per atom below the crystal."]}, "run_times": {"this_property": ["Our DFT code, r²SCAN single point with density of states (7 atoms, 294 k-points, 1,859-point k-mesh for the density of states): 14 s on 4 vCPUs (AMD EPYC)."]}}